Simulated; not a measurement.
{"formula": "Cs2Th2Se5", "space_group": "Cmce", "property": "orbital make-up of the electronic states", "method": {"name": "r²SCAN+rVV10, with Löwdin's projections of the states", "program": "our DFT code", "known_error": "In our tests on 61 crystals, our DFT code and VASP agreed within 0.05 eV on a centre and 1 point on a share nine times in ten, but another choice of orbitals often changes a share by 10 to 60% of itself, and typically moves a centre by 0.1 eV, or by 0.3 for an early metal's d and 0.7 for a metal's p."}, "notes": ["Our DFT code projects the states on free atoms' orbitals, made orthogonal by Löwdin's method, and our own script averages over energy, so counts and shares are approximate.", "A shell's centre is the mean energy of the middle 80% of its filled states, over all its element's atoms, and its marks are the means around their 10% and 90% points. Its count includes its share of the bonds, so a formally empty shell has one too.", "Energies are from the valence-band top, and states are counted down to −12 eV, or −17 for Cs 5p, Th 6d and Se 4p. A shell may have gaps between its marks, so its centre is a mean and needn't be a level. Weight in a distant band can pull a mark far out, and the centre too.", "The shares of the highest filled and the lowest empty state are means over any states that are degenerate with them. Those within 0.3 eV can differ, since a flatter band nearby can outweigh that state.", "In reality the 5f states of Th are much changed by spin–orbit coupling and by correlation, which are left out, so their figures are only a rough guide.", "The rest of the states lies in shells that aren't named, such as most elements' outer s, or in no orbital, as between the atoms. Most metals' empty p shells aren't projected on, so their neighbours' counts and shares take in part of that weight.", "The empty d shell of Cs isn't projected on, so the other atoms' shares take in part of that weight.", "The d shell of Th is wide enough to take in part of the neighbours' states, so its weight in the filled states can be too high.", "The f shell of Th is empty in the free atom, so its count is mixed in from other states, and its weight in the filled states depends much on the projection.", "r²SCAN puts the empty f levels of Th too low, so their share of the lowest empty states can be too high.", "These states are calculated without spin–orbit coupling, which would split Cs 5p, Se 4p, Th 5f and Th 6d.", "The remaining notes are on the crystal's structure and ground state.", "The gap in r²SCAN+rVV10 is typically 20 to 30% too narrow, by our tests.", "With spin–orbit coupling a gap in r²SCAN+rVV10 is usually too narrow, so it needn't be nearer the real one than the gap without."], "structure": {"cell": {"a": 17.306, "b": 8.2, "c": 8.206}, "sites": [["Cs", "8d", 0.2078, 0, 0], ["Th", "8f", 0, 0.1636, 0.3363], ["Se", "4a", 0, 0, 0], ["Se", "16g", 0.1065, 0.1437, 0.6436]], "relaxed_in": "r²SCAN+rVV10", "starting_structure": "a calculated one from the Alexandria database"}, "values": {"filled_shells": {"Cs 5p": {"electrons_per_atom": 6.0, "centre_eV": -8.33, "lower_mark_eV": -8.6, "upper_mark_eV": -8.1}, "Th 6d": {"electrons_per_atom": 2.3, "centre_eV": null, "lower_mark_eV": null, "upper_mark_eV": -1.1}, "Th 5f": {"electrons_per_atom": 0.6, "centre_eV": -1.44, "lower_mark_eV": -4.2, "upper_mark_eV": -0.3}, "Se 4p": {"electrons_per_atom": 4.7, "centre_eV": -1.87, "lower_mark_eV": -3.4, "upper_mark_eV": -0.5}}, "shares_within_0.3_eV_of_the_valence_band_top_percent": {"Se 4p": 88, "Th 5f": 6, "Th 6d": 2, "the rest": 3}, "shares_within_0.3_eV_of_the_conduction_band_bottom_percent": {"Th 6d": 72, "Th 5f": 16, "Se 4p": 4, "the rest": 8}, "shares_of_the_highest_filled_state_percent": {"Se 4p": 89, "Th 5f": 8, "the rest": 3}, "shares_of_the_lowest_empty_state_percent": {"Th 6d": 75, "Th 5f": 12, "Se 4p": 3, "the rest": 10}}, "ground_state": {"method": "r²SCAN+rVV10", "program": "our DFT code", "energy_above_hull_meV_per_atom": 0, "magnetic_order": "none"}, "notes_on_the_results": {"notes": ["Part of Th 6d lies far down, among the s bands, which pull its lower mark down to −11.7 eV, and can pull its centre too, which comes out at −3.43 eV, so neither is given as a value.", "The highest energy at which Cs 5p holds most of the states is −8.06 eV, and the next band begins 3.95 eV above that."]}, "run_times": {"this_property": ["Our DFT code, r²SCAN+rVV10 single point with density of states (18 atoms, 48 k-points, 448-point k-mesh for the density of states): 2.5 min on 16 vCPUs (Intel Xeon)."]}}